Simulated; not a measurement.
{"formula": "Ta3Sb", "space_group": "Pm-3n", "property": "Mössbauer parameters", "of": {"nucleus": "121Sb"}, "method": {"name": "r²SCAN", "program": "dft", "known_error": "In our tests its isomer shifts missed 16 measured ones by 0.5 mm/s on average, and its quadrupole couplings missed 83 measured ones of various elements, three of them Sb's, by 10% in the median."}, "notes": ["The parameters are for atoms at rest.", "The isomer shift is against InSb, from the density at the nucleus by a straight line that is fitted to measured shifts. In our tests that line put InSb itself at +0.47 mm/s, and not at zero. How well it ranks similar crystals hasn't been tested.", "The values leave out spin–orbit coupling."], "values": {"sites": {"Sb": {"isomer_shift_mm_per_s": 3.83, "quadrupole_coupling_mm_per_s": 0}}}, "structure": {"cell": {"a": 5.27}, "sites": [["Ta", "6c", 0.25, 0, 0.5], ["Sb", "2a", 0, 0, 0]], "relaxed_in": "r²SCAN", "starting_structure": "a measured one from the Crystallography Open Database"}, "ground_state": {"method": "r²SCAN", "program": "dft", "energy_above_hull_meV_per_atom": 0, "magnetic_order": "none"}, "notes_on_the_results": {"notes": ["By Löwdin's projections, Sb's valence shell holds 1.37 s and 3.51 p electrons. These counts move charge from anions to cations, so they compare only between sites with like neighbours, and to about 0.03 electron. In a few test crystals an s electron was worth about −19 mm/s of shift, and a p electron +1."]}, "run_times": {"this_property": ["r²SCAN single point with electric field gradients, 2 runs (8 atoms): 6 s (1,372 k-points) and 10 s (2,916 k-points) on 4 vCPUs (AMD EPYC).", "r²SCAN single point (8 atoms, 686 k-points): 6 s on 4 vCPUs (AMD EPYC).", "Together these used 88 vCPU-seconds."]}}